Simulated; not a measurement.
{"formula": "LaNi2B2C", "space_group": "I4/mmm", "property": "relaxed structure and formation energy", "method": {"name": "r²SCAN", "program": "dft", "known_error": "On alloys and other crystals with few anions or none in our tests, it missed measured formation enthalpies by 0.05 eV per atom and volumes by 1.5% on average. Its competing phases and elements may have used one too. Put on one zero, their energies agreed within 0.13 meV per atom in nine of ten, but about one magnetic run in fifty ended in another state."}, "notes": ["A learned potential took the relaxation's first steps, and DFT finished it. No distortion of lower symmetry was looked for, except any that an order of spins or orbitals brings, so the crystal may be unstable against one.", "The hull is built from a list of measured and predicted phases of these elements, in the same method. Most of those were relaxed by a learned potential and then loosely by DFT, which in a few left the potential's cell as it was.", "In our tests the cohesive energies of 22 transition metals missed by 0.4 eV per atom on average, and a compound carries its elements' errors in proportion.", "The states at the Fermi level are averaged over about 0.1 eV.", "Our list of phases has no other structure of this formula, so none was compared."], "values": {"formation_energy_eV_per_atom": -0.472, "energy_above_hull_meV_per_atom": 3, "cohesive_energy_eV_per_atom": 6.01, "band_gap_eV": 0.0, "states_at_fermi_level_per_eV_per_atom": 0.36, "unenhanced_sommerfeld_coefficient_mJ_per_K2_per_mol_of_atoms": 0.84, "density_g_per_cm3": 6.9, "volume_Å3_per_atom": 11.63, "magnetic_order": "none", "dimensions_of_bonding": 3, "is_polar": false, "nearest_neighbours_Å": {"B–C": 1.49, "Ni–B": 2.12, "La–C": 2.67}, "neighbours": {"La": "4 C at 2.67 Å, 10 B (8 at 3.06 and 2 at 3.40 Å), 8 Ni at 3.09 Å and 4 La at 3.78 Å", "Ni": "4 B at 2.12 Å, 4 Ni at 2.67 Å and 4 La at 3.09 Å [NiB₄ tetrahedron, angles 102 to 126°]", "B": "1 C at 1.49 Å and 4 Ni at 2.12 Å", "C": "2 B at 1.49 Å (180° apart) and 4 La at 2.67 Å"}, "lowest_mixture_of_other_formulas": [{"formula": "LaB2C2", "space_group": "P4/mbm", "share_of_atoms": 0.417, "formation_energy_eV_per_atom": -0.525, "structure_is_from": "the Materials Project"}, {"formula": "LaNi3B", "space_group": "Imma", "share_of_atoms": 0.327, "formation_energy_eV_per_atom": -0.433, "structure_is_from": "the Materials Project"}, {"formula": "LaNi12B6", "space_group": "Cmc2_1", "share_of_atoms": 0.212, "formation_energy_eV_per_atom": -0.407, "structure_is_from": "the Materials Project"}, {"formula": "La2NiB10", "space_group": "Pbam", "share_of_atoms": 0.045, "formation_energy_eV_per_atom": -0.623, "structure_is_by_analogy": true}], "energy_above_that_mixture_meV_per_atom": 3}, "structure": {"cell": {"a": 3.779, "c": 9.775}, "sites": [["La", "2a", 0, 0, 0], ["Ni", "4d", 0, 0.5, 0.25], ["B", "4e", 0, 0, 0.3475], ["C", "2b", 0, 0, 0.5]], "relaxed_in": "r²SCAN", "before_relaxation": {"source": "a calculated one from the Materials Project", "space_group": "I4/mmm", "cell": {"a": 3.778, "c": 9.818}, "sites": [["La", "2a", 0, 0, 0], ["Ni", "4d", 0, 0.5, 0.25], ["B", "4e", 0, 0, 0.3481], ["C", "2b", 0, 0, 0.5]]}}, "measured": ["The measured Debye temperature is 495 K (quoted by Grechnev et al., arXiv:1404.0797, 2014)."], "notes_on_the_results": {"notes": ["Through its 4 C, La shares edges with 4 La, and corners with 4 La (La–C–La 180°). That count leaves out Ni and B.", "The formation energy is relative to double hcp La, ferromagnetic fcc Ni, α-rhombohedral B and graphite.", "The relaxed crystal is itself among the listed phases, one from the Materials Project, and the Materials Project or the COD lists a sample in its space group.", "No lower state came from starting with parallel or opposed spins. The first, coarse run had moments, which died in the relaxation."]}, "run_times": {"relaxation_and_ground_state": ["r²SCAN single point, 11 runs: from 5 s (6 atoms, 512 k-points, light settings) to 15 s (12 atoms, 256 k-points, spin-polarised, light settings) on 4 vCPUs (AMD EPYC), summing to 1.8 min.", "r²SCAN relaxation, 2 runs (6 atoms, 576 k-points, spin-polarised, 5 steps): 7 to 11 s each on 16 vCPUs (AMD EPYC).", "r²SCAN single point with band energies (6 atoms, 800 k-points, bands at 284 k-points): 28 s on 4 vCPUs (AMD EPYC).", "Together these used 14 vCPU-minutes."]}}